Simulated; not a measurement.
{"formula": "Np2H2BrCl3", "space_group": "Pm", "property": "orbital make-up of the electronic states", "method": {"name": "r²SCAN+rVV10, with Löwdin's projections of the states", "program": "our DFT code", "known_error": "In our tests on 61 crystals, our DFT code and VASP agreed within 0.05 eV on a centre and 1 point on a share nine times in ten, but another choice of orbitals often changes a share by 10 to 60% of itself, and typically moves a centre by 0.1 eV, or by 0.3 for an early metal's d and 0.7 for a metal's p."}, "notes": ["Our DFT code projects the states on free atoms' orbitals, made orthogonal by Löwdin's method, and our own script averages over energy, so counts and shares are approximate.", "The remaining notes are on the crystal's structure and ground state.", "A partly filled 5f shell has several states in r²SCAN, and a calculation can end in one that is up to 0.1 eV per atom above the lowest, with another gap and another ranking of the magnetic orders. An order of the 5f electrons can distort a crystal far more here than it really does: in our tests it strained a cubic one by 3.5%.", "The ground state's moments on neptunium are the spins alone, without the orbital moments that spin–orbit coupling brings. The real moments on neptunium, and their order, may be quite different, or they may vanish.", "r²SCAN puts the filled 5f levels of neptunium too high and the empty ones too low, so the real gap may be much wider than r²SCAN's, as it was by 1.5 to 2 eV in our tests of three dioxides.", "With spin–orbit coupling a gap in r²SCAN+rVV10 is usually too narrow, so it needn't be nearer the real one than the gap without.", "r²SCAN+rVV10 can choose the wrong magnetic order, or give one to a crystal that really has none."], "values": {"filled_shells": null, "shares_of_the_band_edges_percent": null}, "structure": {"cell": {"a": 6.772, "b": 3.911, "c": 13.182, "beta": 90}, "sites": [["Np", "1a", 0, 0, 0], ["Np", "1a", 0.0003, 0, 0.4787], ["Np", "1b", 0.5003, 0.5, 0.479], ["Np", "1b", 0.5001, 0.5, 0.9821], ["H", "1a", 0.3325, 0, 0.9886], ["H", "1a", 0.6678, 0, 0.483], ["H", "1b", 0.1678, 0.5, 0.4831], ["H", "1b", 0.8324, 0.5, 0.9941], ["Br", "1a", 0.3334, 0, 0.6294], ["Br", "1b", 0.834, 0.5, 0.6288], ["Cl", "1a", 0.3338, 0, 0.3455], ["Cl", "1a", 0.6571, 0, 0.1241], ["Cl", "1a", 0.6766, 0, 0.8545], ["Cl", "1b", 0.1569, 0.5, 0.859], ["Cl", "1b", 0.1764, 0.5, 0.1285], ["Cl", "1b", 0.8335, 0.5, 0.3448]], "relaxed_in": "r²SCAN+rVV10", "starting_structure": "a calculated one from the Open Quantum Materials Database"}, "ground_state": {"method": "r²SCAN+rVV10", "program": "our DFT code", "energy_above_hull_meV_per_atom": 0, "magnetic_order": "ferrimagnetic"}, "notes_on_the_results": {"notes": ["A run for this analysis departs from the ground state's: the gap between the same k-points is 1.32 eV in place of 1.72. So one of the two isn't converged, or they are in different states. For that reason its figures, which follow, don't count as the crystal's values. Filled states per atom, of the shells that this analysis covers, with their centre, and in brackets their mean energies around the 10% and the 90% mark: Np 6d, 1.8 electrons at −4.98 eV (−13.18 to −2.88); Np 5f, 4.2 electrons at −0.40 eV (−2.00 to −0.17); H 1s, 1.1 electrons at −3.75 eV (−5.96 to −2.89); Br 4p, 5.2 electrons at −3.58 eV (−4.87 to −2.87); Cl 3p, 5.3 electrons at −4.60 eV (−5.66 to −3.59). Energies are from the valence-band top, and states are counted down to −12 eV, or −17 for Np 6d, Br 4p and Cl 3p. A shell may have gaps between its marks, and a little weight in a distant band can pull either one far out. The d shell of Np is wide enough to take in part of its neighbours' states, so its count can be too high. In reality the 5f states of Np are much changed by spin–orbit coupling and by correlation, which are left out, so their figures are only a rough guide.", "A run for this analysis departs from the ground state's: the gap between the same k-points is 1.32 eV in place of 1.72. So one of the two isn't converged, or they are in different states. For that reason its figures, which follow, don't count as the crystal's values. States within 0.3 eV of the valence-band top: 94% Np 5f, 2% Cl 3p, 2% Np 6d and 1% Br 4p. The highest filled state itself is 95% Np 5f, 4% Cl 3p and 2% Np 6d. States within 0.3 eV of the conduction-band bottom: 89% Np 5f, 7% Np 6d and 2% Cl 3p. The lowest empty state itself is 90% Np 5f, 5% Np 6d and 3% Cl 3p. The analysis covers only Np 6d, Np 5f, H 1s, Br 4p and Cl 3p, so any other shell, such as the s of Np, counts among the other orbitals, however large its part. In reality the 5f states of Np are much changed by spin–orbit coupling and by correlation, which are left out, so their figures are only a rough guide.", "The remaining notes are on the crystal's structure and ground state.", "The crystal's relaxation began in space group P3m1 with 8 atoms in the primitive cell, and didn't keep that symmetry.", "Its opposed Np moments are equal, as in an antiferromagnet, and it counts as ferrimagnetic only because no symmetry relates their sites.", "Against the structure on which the magnetic orders were first compared, the lowest one's relaxation shifts atoms by up to 0.12 Å."]}, "run_times": {"this_property": ["Our DFT code, r²SCAN+rVV10 single point with density of states, 2 runs (16 atoms, 560-point k-mesh for the density of states, spin-polarised): 6.7 min (135 k-points) and 7.2 min (84 k-points) on 16 vCPUs (Intel Xeon)."]}}